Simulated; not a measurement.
{"formula": "TlBiBr4", "space_group": "C2/c", "property": "refractive index and optical absorption", "method": {"name": "r²SCAN with spin–orbit coupling, by independent particles, with the shift that would give HSE06's gap without the coupling, and without excitons, local fields or phonons", "program": "dft", "known_error": "In our tests it missed 15 measured gaps of compounds of Tl, Pb or Bi by 0.4 eV on average, mostly too low, and eight refractive indices were 4% too high."}, "notes": ["Each transition is smeared by 0.1 eV, which limits how well an onset is placed.", "In our tests on five halides of Tl or Pb, HSE06's gap with the coupling was 0.4 to 1.0 eV narrower than the measured one.", "The remaining notes are on the crystal's structure and ground state.", "Without spin–orbit coupling, the gap in r²SCAN+rVV10 of a compound of Pb, Bi or Po can be far wider than the real one, as it is in PbTe and Bi₂Te₃.", "With spin–orbit coupling a gap in r²SCAN+rVV10 is usually too narrow, so it needn't be nearer the real one than the gap without."], "structure": {"cell": {"a": 7.901, "b": 18.714, "c": 6.745, "beta": 116.25}, "sites": [["Tl", "4e", 0, 0.1911, 0.25], ["Bi", "4e", 0, 0.4311, 0.25], ["Br", "8f", 0.2355, 0.4495, 0.715], ["Br", "8f", 0.2361, 0.3288, 0.2042]], "relaxed_in": "r²SCAN+rVV10", "starting_structure": "a calculated one from the Alexandria database"}, "values": {"refractive_index_at_long_wavelengths": 2.26, "electronic_permittivity": 5.1, "refractive_index_at_589_nm": 2.47, "refractive_index_at_589_nm_by_polarisation": {"nearly perpendicular to the ab plane": 2.41, "at 6° from a": 2.45, "along b": 2.56}, "birefringence_at_long_wavelengths": 0.107, "birefringence_at_589_nm": 0.149, "abbe_number": null, "onset_of_direct_absorption_at_1_per_μm_eV": 2.72, "onset_above_band_gap_eV": 0.15, "onset_of_direct_absorption_at_10_per_μm_eV": 2.96, "direct_absorption_at_589_nm_per_μm": 0, "efficiency_of_an_ideal_solar_cell_0.5_μm_thick_by_direct_absorption_percent": 7.7}, "ground_state": {"method": "r²SCAN+rVV10", "program": "dft", "energy_above_hull_meV_per_atom": 52, "magnetic_order": "none"}, "notes_on_the_results": {"notes": ["Every transition is moved up by 0.44 eV, which without the coupling would make the least direct gap 3.56 eV, as in HSE06. The coupling narrows r²SCAN's least direct gap by 0.84 eV, to 2.28 eV, which the shift makes 2.72 eV. It narrows r²SCAN's band gap by 0.84 eV, and the same change turns the 3.41 eV in HSE06 into 2.57 eV.", "The polarisations' onsets lie close together: their spread, from where one reaches 1 per μm to where all do, is 0.01 eV.", "Up to 10 eV, the mean ε₂, smoothed, has peaks of 5.3 at 3.3 eV, 6.8 at 4.6 eV and 6.8 at 5.4 eV.", "The mean index rises by 0.2552 from 656 to 486 nm, for an Abbe number of 5.8, which doesn't count, since the crystal absorbs at or near those wavelengths.", "Sunlight (AM1.5G) offers 5.4 mA/cm² above the band gap of 2.57 eV, of which a film 500 nm thick on a mirror, with no reflection at its front, absorbs 3.7. With only the radiative loss of a perfect absorber with that gap, a film's efficiency would be 7.7%.", "Without the coupling, by the same functional and shift, absorption would reach 1 per μm at 3.69 eV, which is 0.28 eV above its band gap of 3.41 eV; the spread between polarisations would be 0.18 eV; the index at 589 nm would be 2.31; the Abbe number would be 12.2; a film's efficiency would be 0.6%."]}, "run_times": {"this_property": ["r²SCAN single point, 2 runs (12 atoms): 15 s (24 k-points) and 29 s (90 k-points) on 4 vCPUs (Intel Xeon).", "r²SCAN single point with band energies (12 atoms, 24 k-points, bands at 81 k-points): 16 s on 16 vCPUs (Intel Xeon).", "r²SCAN single point with band energies (12 atoms, 24 k-points, bands at 21 k-points): 24 s on 4 vCPUs (Intel Xeon).", "HSE06 single point with band energies (12 atoms, 24 k-points, bands at 1 k-point): 2.0 min on 16 vCPUs (AMD EPYC).", "r²SCAN+SOC single point with band energies (12 atoms, 24 k-points, with a search for the band edges): 2.9 min on 16 vCPUs (AMD EPYC).", "r²SCAN+SOC single point with independent-particle optics (12 atoms, 24 k-points, 192-point k-mesh for the optics, 152 empty bands): 15 min on 16 vCPUs (AMD EPYC).", "r²SCAN single point with independent-particle optics (12 atoms, 24 k-points, 192-point k-mesh for the optics, 76 empty bands): 28 s on 16 vCPUs (AMD EPYC).", "r²SCAN single point with independent-particle optics (12 atoms, 40 k-points, 76 empty bands): 13 min on 4 vCPUs (AMD EPYC).", "Together these used 6.6 vCPU-hours."]}}